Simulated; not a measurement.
{"formula": "LiAsF6", "space_group": "R-3", "property": "lattice thermal conductivity", "of": {"temperature_K": 600}, "method": {"name": "the phonons' Boltzmann equation with three-phonon, four-phonon and isotope scattering, and wave-like tunnelling between branches, on forces from r²SCAN", "program": "The DFT code, phono3py 4.13 and FourPhonon 1.3, with our own scripts for the force constants", "known_error": "In our tests near 300 K, some in PBEsol, crystals that were too anharmonic for this method or had imaginary modes came out at 0.3 to 4 times the measured value."}, "notes": ["The crystal is taken as perfectly ordered, and any mixing of its elements on one kind of site, as in a solid solution, would usually lower the conductivity, and greatly if their masses differ widely.", "Wavevectors q are in the reciprocal axes of the conventional cell.", "The remaining notes are on the crystal's structure and ground state.", "The gap of a halide in r²SCAN is typically 25 to 35% too narrow, by our tests."], "caution": "Some of these results are doubtful; see the notes after them.", "values": {"conductivity_W_per_m_K": null}, "structure": {"cell": {"a": 4.943, "c": 13.069}, "sites": [["Li", "3a", 0, 0, 0], ["As", "3b", 0, 0, 0.5], ["F", "18f", 0.0289, 0.4009, 0.2435]], "relaxed_in": "r²SCAN", "starting_structure": "a calculated one from the Materials Project"}, "ground_state": {"method": "r²SCAN", "program": "dft", "energy_above_hull_meV_per_atom": 0, "magnetic_order": "none"}, "notes_on_the_results": {"notes": ["The conductivity isn't settled, since at 600 K the calculated widths of its phonons are on average 19.7% of their frequencies, counting none as over 100%, and we trust this perturbation theory only up to 8%. Without four-phonon scattering, whose calculated rates are unsure once they are so high, the mean width would be 6.8%. The fitted force constants give no imaginary phonon.", "The solution itself came to 1.15 W/(m K), as a mean over directions. That and the figures below may be far off, and count as no values. In our tests, crystals that were too anharmonic mostly came out at 0.4 to 0.9 times their measured conductivities, but CuI at 4 times. The force constants were fitted to the forces in 170 randomly displaced supercells, with Born charges found by perturbation theory with r²SCAN.", "By direction, the solution came to 1.12 W/(m K) in the plane of a and b, and 1.21 along c.", "The heat capacity is 3.34 MJ/(m³ K). In displacements as large as classical thermal motion's, the cubic forces are 21% of the harmonic ones. The strongest bonds set that figure, which says little of a loosely held atom. Over all the modes, most of which carry little heat, the phonons' widths are on average 19.7% of their frequencies, and would be 6.8% without four-phonon scattering. Four-phonon collisions make 38% of the scattering of those that carry the heat.", "Half of the heat is carried by phonons below 59 cm⁻¹, and nine tenths below 327, in a spectrum that reaches 752 and whose widest gap runs from 437 to 557. Half is carried by free paths of over 3.3 nm, in modes that hold 1.7% of the heat capacity. Half is carried by phonons that are faster than 2.1 km/s, and half by those that live longer than 1.6 ps. These medians follow whichever modes still carry the heat, so more scattering can raise them.", "By frequency, in steps of 100 cm⁻¹ from zero, the shares of the heat are 86, 1, 2, 4, 2 and 1%, with 4% above 600. By branch, counted from the lowest at each wavevector, the first 6 carry 36, 28, 21, 0, 0 and 1%, and the other 18 together 13%.", "These are the 8 modes with the largest shares of the heat on this mesh of 1,089 wavevectors, each with its number of equivalent wavevectors, its frequency, speed and lifetime, and their joint share: branch 1 at q = (1/11, 0, 0), ×6, 17 cm⁻¹, 2.6 km/s, 11 ps, 4.5%; branch 3 at q = (1/11, 0, 0), ×6, 25 cm⁻¹, 3.7 km/s, 3.3 ps, 2.8%; branch 3 at q = (0, 0, 1/3), ×2, 37 cm⁻¹, 4.2 km/s, 5.4 ps, 2.8%; branch 2 at q = (1/11, 0, 0), ×6, 18 cm⁻¹, 3.0 km/s, 4.5 ps, 2.5%; branch 1 at q = (1/11, 0, 1/3), ×6, 23 cm⁻¹, 2.1 km/s, 7.7 ps, 2.2%; branch 3 at q = (1/11, 0, 1/3), ×6, 44 cm⁻¹, 3.8 km/s, 2.1 ps, 2.0%; branch 1 at q = (0, 1/11, 1/3), ×6, 24 cm⁻¹, 2.2 km/s, 5.6 ps, 1.7%; branch 1 at q = (1/11, 1/11, 0), ×6, 27 cm⁻¹, 2.1 km/s, 5.8 ps, 1.4%. The modes nearest Γ also stand for the longer waves that the mesh misses, so their shares, and those of the lowest frequencies, depend on the mesh. The four-phonon rates are sampled at random, so the lifetime and share of a mode that is scattered mostly that way can be far off.", "It would be 64% higher without four-phonon scattering, the same with one isotope of each element, and the same by relaxation times, which treat every collision as resisting the flow. Tunnelling between modes gives 45% of it, or 0.52 W/(m K), which is left out of the shares of the heat above. Our own correction for the longest sound waves, which phono3py's mesh samples poorly, gives 5% of the conductivity. In grains of 100 nm, whose walls scatter every phonon, it is 1.11 W/(m K), or 97% as much. Of the heat in those grains, tunnelling aside, half is carried below 60 cm⁻¹ and nine tenths below 355, and the lowest three branches carry 85%. With the bulk crystal's tunnelling, the conductivity within such a grain is 1.08 W/(m K) along a, 1.08 along b and 1.17 along c. Tunnelling isn't calculated again for the mean values without four-phonon scattering, with one isotope of each element and in grains, but is held at 0.52 W/(m K).", "By the fitted force constants, the lowest optical mode at Γ is 106 cm⁻¹, with 100% of its kinetic energy on F; and the lowest mode of the waves that double the cell, at q = (0, 1/2, 1), is 70 cm⁻¹, moving the atoms mostly perpendicular to c, with 56% of its kinetic energy on F and 41% on As.", "At 600 K its phonons are strongly damped. Heat then also shifts their frequencies, which is left out, and can change the value by a third or more.", "A separate calculation of its harmonic spectrum, by frozen waves, found no imaginary mode at its own wavevectors."]}, "run_times": {"this_property": ["Drawing of randomly displaced supercells: 1 s on 4 vCPUs (AMD EPYC).", "r²SCAN single point, 174 runs: from 7 s (24 atoms, 12 k-points) to 22 s (40 atoms, 12 k-points) on 4 vCPUs, summing to 37 min.", "r²SCAN DFPT permittivity and Born charges with their ground state (8 atoms, 100 k-points, further k-points of its own for the field's response): 10 s on 4 vCPUs (AMD EPYC).", "phono3py and FourPhonon, phonon Boltzmann transport with three-phonon scattering and randomly sampled four-phonon processes, after a fit of force constants to given forces (8 atoms, 1,089 three-phonon q-points): 3.0 min on 16 vCPUs (Intel Xeon).", "Together these used 3.3 vCPU-hours."]}}